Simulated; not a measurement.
{"formula": "Rb4As2S5", "space_group": "Cm", "property": "effective masses", "method": {"name": "r²SCAN+rVV10 without spin–orbit coupling or phonons, as the bare bands' conductivity masses, averaged over each edge's carriers at 300 K", "program": "The DFT code and BoltzTraP2 26.3.1", "known_error": "We have no test on bands as narrow as its holes', whose masses depend strongly on the functional, and whose real carriers often hop as small polarons, while in our tests the electrons' masses of 12 semiconductors were 8% off HSE06's."}, "notes": ["A carrier's mass is the harmonic mean over directions.", "The distance to the next band is the least at one k-point, among the states within 0.1 eV of the edge.", "Coordinates of k are in the reciprocal axes of the conventional cell.", "The remaining notes are on the crystal's structure and ground state.", "The gap in r²SCAN+rVV10 is typically 20 to 30% too narrow, by our tests."], "values": {"electron_mass_mₑ": 1.1, "electron_masses_by_direction_mₑ": {"along b": 0.79, "at 19° from [101]": 0.86, "at 9° from [10−1]": 2.6}, "electron_density_of_states_mass_mₑ": 1.8, "effective_density_of_conduction_states_at_300_K_per_cm3": 5.8e+19, "conduction_bottom_at": "near k = (0.63, 0, 0.26)", "distance_to_the_next_conduction_band_eV": 0.14, "hole_mass_mₑ": 4.1, "hole_masses_by_direction_mₑ": {"at 4° from [101]": 3.0, "at 14° from [10−1]": 5.0, "along b": 5.1}, "hole_density_of_states_mass_mₑ": 5.1, "effective_density_of_valence_states_at_300_K_per_cm3": 2.9e+20, "valence_top_at": "zone-boundary point k = (1, 0, −0.5)", "distance_to_the_next_valence_band_eV": 0.13}, "structure": {"cell": {"a": 10.75, "b": 7.659, "c": 9.071, "beta": 105.29}, "sites": [["Rb", "2a", 0, 0, 0], ["Rb", "2a", 0.1317, 0, 0.5786], ["Rb", "2a", 0.3672, 0, 0.3328], ["Rb", "2a", 0.6913, 0, 0.6218], ["As", "2a", 0.4571, 0, 0.8592], ["As", "2a", 0.7204, 0, 0.2363], ["S", "2a", 0.68, 0, 0.9732], ["S", "4b", 0.1119, 0.2709, 0.2857], ["S", "4b", 0.4373, 0.223, 0.698]], "relaxed_in": "r²SCAN+rVV10", "starting_structure": "a calculated one from the Alexandria database"}, "ground_state": {"method": "r²SCAN+rVV10", "program": "dft", "energy_above_hull_meV_per_atom": 34, "magnetic_order": "none"}, "run_times": {"this_property": ["r²SCAN+rVV10 single point with band energies, 5 runs (11 atoms, 30 k-points): from 11 s (bands at 57 k-points) to 28 s (bands at 281 k-points) on 16 vCPUs (AMD EPYC), summing to 1.8 min.", "r²SCAN+rVV10 single point with band energies (11 atoms, 30 k-points, bands at 1 k-point): 6 s on 4 vCPUs (AMD EPYC).", "BoltzTraP2, band interpolation and Boltzmann transport (11 atoms, 7 bands, 553 irreducible k-points): 7 s on 4 vCPUs (AMD EPYC).", "Together these used 30 vCPU-minutes."]}}